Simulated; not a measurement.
{"material": "amorphous Si₂₅Sb₇Te₆₈", "family": "selector and phase-change alloys", "design": {"base": "Te", "second": "Sb", "second_percent": 7, "third": "Si", "third_percent": 25, "fourth": null, "fourth_percent": 0}, "nominal_atomic_percent": {"Sb": 7.0, "Si": 25.0, "Te": 68.0}, "method": "A learned potential (a NEP) cooled 6 melts of about 100 atoms (starting temperature 1200 K) at 0.7 K/ps, under 0.3 GPa, and another, PET-MAD, annealed them. r²SCAN+rVV10 then relaxed each glass's atoms and volume at 0 K. The melts were cooled under a load, which was chosen to bring six trial glasses near their measured densities. So fast a quench leaves more disorder than a real glass has, and the composition may really crystallise or unmix. VASP then calculated the cells in r²SCAN+rVV10 at one k-point, without spin. A cell counts as relaxed if no force is over 0.15 eV/Å. A learned potential proposes how the ions follow a strain or a field, and directions in which it slides are pinned. That can leave one cell's modulus a fifth too high. The moduli are Voigt's averages, an upper bound. Neighbours are counted within 0.4 Å of the sum of their covalent radii but not across four-membered rings, and their means are over the atoms. The mean bond length averages each kind of bond's median. The formation energy is from the elements' crystals and molecules, whose runs had their own cutoff and k-meshes, with no correction. The electrons' responses are plain r²SCAN's. The spectrum is of independent electrons on a finer mesh, with the empty bands raised by HSE06's shift. Tauc's line is fitted where α is 100,000 to 400,000 per cm. The index is at 1550 nm, from that spectrum alone. The index leaves out the defects' absorption, below the Tauc gap or under 0.25 eV in r²SCAN. A nearly gapless cell's index can be a fifth from the others'.", "check_against_measurements": {"summary": "Against measurements on chalcogenide films and glasses, this method's mean error, and its root-mean-square error in a change, were: density 3% low and 4% (32 cases, and 1 with no value); Young's modulus 14% low and 20% (32 cases); index 7% high and 11% (18 cases); dielectric constant κ 4% high and 24% (8 cases, and 2 with no value); Tauc gap 22% low and 29% (27 cases). Over amorphous materials of all sorts, they were 1% high and 2% for 50 bond lengths, and 1% high and 13% for 53 coordination numbers. Between like materials the Tauc gap did no better than predicting no change. There were too few cases to judge dielectric constant κ. No formation energy or thermal conductivity was compared.", "properties": {"density": {"bar": "met", "least_change_taken_as_resolved": "10%"}, "Young's modulus": {"bar": "missed, with an error in a change of 20%, against a bar of 13% and 44% for predicting no change", "least_change_taken_as_resolved": "22%"}, "refractive index": {"bar": "missed, with an error in a change of 11%, against a bar of 3.5% and 22% for predicting no change", "least_change_taken_as_resolved": "13%"}, "mean bond length": {"bar": "missed, with an error in a change of 2.7% among films, against a bar of 2% and 22% for predicting no change", "least_change_taken_as_resolved": "4%"}, "mean coordination number": {"bar": "missed, with an error in a change of 13% (15% among films), against a bar of 10% and 69% for predicting no change", "least_change_taken_as_resolved": "17%"}}, "failed": {"Tauc gap, between like materials": "an error in a change of 29%, against a bar of 9% and 24% for predicting no change"}}, "remarks": ["Tauc's line is fitted to the cells' mean r²SCAN spectrum of independent electrons, raised by that much, where α is 100,000 to 400,000 cm⁻¹."], "caution": "Some of these results are doubtful; see the notes after them.", "density_g_per_cm3": {"mean": 4.72, "standard_error": 0.03, "cells": 6}, "youngs_modulus_gpa": {"mean": 16.989, "standard_error": 0.721, "cells": 6}, "refractive_index": {"mean": 3.341, "standard_error": 0.1, "cells": 4}, "static_dielectric_constant": {"mean": 15.222, "standard_error": 1.333, "cells": 4}, "tauc_gap_ev": {"mean": 1.008, "standard_error": 0.116, "cells": 4}, "mean_coordination": {"mean": 2.623, "standard_error": 0.012, "cells": 6}, "mean_bond_length_angstrom": {"mean": 2.613, "standard_error": 0.001, "cells": 6}, "formation_energy_ev_per_atom": {"mean": 0.022, "standard_error": 0.003, "cells": 6}, "reuss_lower_bound_on_youngs_modulus_gpa": 15.389, "neighbours": {"Sb": {"Sb": {"number": 0.095, "median_distance_angstrom": 2.926}, "Si": {"number": 0.071, "median_distance_angstrom": 2.635}, "Te": {"number": 3.024, "median_distance_angstrom": 2.87}}, "Si": {"Sb": {"number": 0.02, "median_distance_angstrom": 2.635}, "Si": {"number": 0.44, "median_distance_angstrom": 2.352}, "Te": {"number": 3.54, "median_distance_angstrom": 2.532}}, "Te": {"Sb": {"number": 0.311, "median_distance_angstrom": 2.87}, "Si": {"number": 1.301, "median_distance_angstrom": 2.532}, "Te": {"number": 0.446, "median_distance_angstrom": 2.812}}}, "spectrum": {"note": "Near and below the gap it includes the defect states that so fast a quench leaves.", "photon_energy_ev": [0.5, 1.0, 1.5, 2.0, 2.5, 3.0, 3.5, 4.0], "epsilon_2": [0.192, 1.08, 3.406, 6.826, 9.607, 10.841, 10.397, 9.809]}, "notes_on_the_results": {"remarks": ["Cell 3's response to a field is kept, but is doubtful. Its gap in r²SCAN is under 0.25 eV on the spectrum's finer mesh, and defect levels often inflate such a cell's ε∞, which here is 11.8.", "Where a cell's gap on that mesh is over 0.25 eV, ε∞ is 9.9, 9.2, 9.6.", "HSE06's highest filled and lowest empty levels at Γ, which may be a defect's, lie 0.78, 1.19, 0.62, 1.00 eV apart in the cells. It puts the six levels on each side of the gap 0.38 eV further apart, on average, than r²SCAN does.", "The cells' own indices are 3.335, 3.172, 3.610, 3.230, and those cells' mean density is 4.747 g/cm³."]}, "run_times": ["melt and quench on a learned NEP in LAMMPS, and an anneal on PET-MAD-S 1.6, 6 runs (98 to 102 atoms): 596 to 817 s each on 4 vCPUs (AMD EPYC, Intel Xeon).", "r²SCAN+rVV10 relaxation in VASP, 6 runs (98 to 102 atoms): 779 to 1,560 s each on 16 vCPUs (AMD EPYC, Intel Xeon).", "r²SCAN response to a field in VASP, 4 runs (98 to 102 atoms): 1,437 to 4,308 s each on 16 vCPUs (AMD EPYC, Intel Xeon).", "r²SCAN+rVV10 force constants in VASP, 4 runs (98 to 102 atoms): 568 to 947 s each on 16 vCPUs (AMD EPYC, Intel Xeon).", "r²SCAN+rVV10 elastic constants in VASP, 6 runs (98 to 102 atoms): 904 to 3,047 s each on 16 vCPUs (AMD EPYC, Intel Xeon).", "HSE06 levels in VASP, 4 runs (98 to 102 atoms): 179 to 633 s each on 16 vCPUs (AMD EPYC, Intel Xeon).", "r²SCAN optical spectrum in VASP, 4 runs (98 to 102 atoms): 420 to 823 s each on 16 vCPUs (AMD EPYC, Intel Xeon)."]}